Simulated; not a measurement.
{"formula": "AgScSn2Te4", "space_group": "P2/m", "property": "band gap", "method": {"name": "HSE06, without phonons or spin–orbit coupling, but for the values that name the coupling", "program": "dft", "known_error": "In our tests on 80 compounds of Cu or Ag, HSE06 missed the measured gap by 0.35 eV on average, and was usually too narrow."}, "notes": ["The change that spin–orbit coupling makes to the gap is from HSE06 made self-consistent with it.", "Coordinates of k are in the reciprocal axes of the conventional cell.", "The remaining notes are on the crystal's structure and ground state.", "r²SCAN+rVV10 puts Cu's and Ag's filled d levels too high, so such a compound's gap is typically 0.6 to 1.1 eV too narrow, and can close."], "caution": "Some of these results are doubtful; see the notes after them.", "structure": {"cell": {"a": 7.506, "b": 4.313, "c": 7.585, "beta": 109.62}, "sites": [["Ag", "1a", 0, 0, 0], ["Sc", "1e", 0.5, 0.5, 0], ["Sn", "1f", 0, 0.5, 0.5], ["Sn", "1g", 0.5, 0, 0.5], ["Te", "2m", 0.2639, 0, 0.7667], ["Te", "2n", 0.2483, 0.5, 0.2286]], "relaxed_in": "r²SCAN+rVV10", "starting_structure": "a calculated one from the Alexandria database"}, "values": {"band_gap_eV": 0.14, "gap_type": "indirect", "valence_top_at": "zone-boundary point k = (0, 0, 0.5)", "conduction_bottom_at": "zone-boundary point k = (0.5, 0.5, 0)", "least_direct_gap_eV": 0.39, "least_direct_gap_at": "zone-boundary point k = (0, 0, 0.5)", "band_gap_with_spin_orbit_eV": 0.06, "least_direct_gap_with_spin_orbit_eV": 0.27}, "ground_state": {"method": "r²SCAN+rVV10", "program": "dft", "energy_above_hull_meV_per_atom": 73, "band_gap_eV": 0.0, "band_gap_with_spin_orbit_eV": 0.0, "magnetic_order": "none"}, "notes_on_the_results": {"notes": ["In so narrow a gap the coupling may have inverted the bands, which this calculation doesn't check."]}, "run_times": {"this_property": ["HSE06 single point with band energies, 9 runs (8 atoms): from 10 s (16 k-points, bands at 2 k-points) to 35 s (72 k-points, bands at 5 k-points) on 16 vCPUs (Intel Xeon), summing to 3.3 min.", "HSE06 single point, 3 runs (8 atoms): from 7 s (16 k-points) to 24 s (72 k-points) on 16 vCPUs (Intel Xeon), summing to 53 s.", "HSE06+SOC single point with band energies, 4 runs (8 atoms, 45 k-points): from 78 s (bands at 1 k-point) to 2.2 min (bands at 7 k-points) on 32 vCPUs (Intel Xeon), summing to 7.3 min.", "Together these used 5.0 vCPU-hours."]}}